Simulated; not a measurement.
{"formula": "ZrGeSb", "space_group": "P4/nmm", "property": "phonon-limited electrical resistivity", "method": {"name": "Harmonic phonons and their coupling to the electrons by linear response in r²SCAN, without spin–orbit coupling, and then the Boltzmann equation, whose result our own script scales to the converged plasma energy", "program": "dft", "known_error": "In our tests it gave 0.35 to 1.6 times the measured resistivities of 37 compounds, and typically 0.85 times."}, "notes": ["The mesh of phonons stands for a supercell 11 Å wide. The electrons' smearing of 0.4 eV, with which the phonons were calculated, can hide a weak charge-density wave. For the sums over the Fermi surface, the phonons and their coupling were interpolated onto a much denser mesh.", "The resistivity that is given without an axis is the inverse of the conductivity's mean over directions, the mean free path is a mean too, and the plasma energy a root mean square.", "In our tests on 20 superconductors, λ in r²SCAN was typically 1.5 times the value inferred from experiment."], "caution": "Some of these results are doubtful; see the notes after them.", "structure": {"origin_choice": 2, "cell": {"a": 3.822, "c": 8.7}, "sites": [["Zr", "2c", 0.25, 0.25, 0.2494], ["Ge", "2a", 0.75, 0.25, 0], ["Sb", "2c", 0.25, 0.25, 0.6107]], "relaxed_in": "r²SCAN", "starting_structure": "a calculated one from the Materials Project"}, "values": {"resistivity_300K_microohm_cm": 23, "resistivity_by_axis_300K_microohm_cm": {"a": 17, "c": 75}, "resistivity_rise_300K_percent_per_K": 0.36, "resistivity_77K_microohm_cm": 3.4, "resistivity_of_8nm_wire_along_best_of_three_axes_300K_microohm_cm": 37, "current_weighted_mean_free_path_300K_nm": 8.9, "drude_lifetime_300K_fs": 11, "electronic_thermal_conductivity_by_wiedemann_franz_300K_W_per_m_K": 32, "plasma_energy_eV": 4.5, "plasma_energy_by_axis_eV": {"a": 5.2, "c": 2.4}, "root_mean_square_fermi_speed_1e6_m_per_s": 0.71, "states_of_both_spins_at_fermi_level_per_eV_per_atom": 0.32, "electron_phonon_coupling_lambda": 0.37, "transport_electron_phonon_coupling": 0.4, "phonon_energy_below_which_half_of_the_transport_coupling_lies_meV": 19, "phonon_energy_below_which_half_of_the_resistivity_at_77K_lies_meV": 15}, "ground_state": {"method": "r²SCAN", "program": "dft", "energy_above_hull_meV_per_atom": 2, "magnetic_order": "none"}, "notes_on_the_results": {"notes": ["In μΩ cm, the resistivity is 1207 times the transport coupling, λ_tr, over the square of the plasma energy in eV, times 0.96 for how fully 300 K excites the phonons, and times 0.99 for the rest: the current favours the states that scatter least, and the bands change within kT of the Fermi level. The rise with temperature and the value at 77 K are by Ziman's formula, which at 77 K lay 10 to 80% above the full Boltzmann equation in our tests.", "The wire is a square one along a, the best of three directions at right angles, whose walls scatter every electron diffusely. Wires in other directions may differ: in our two tests on cubic metals, they gave up to 7% more in NiAl, and about twice as much in ReO₃.", "The mean free path isn't scaled to the converged plasma energy, and its convergence with the mesh for the Fermi surface wasn't checked. With an eighth of the points on the mesh for the Fermi surface, the resistivity comes out 2% lower, and the wire's differs by 3%. The full mesh's density of states is within 3% of the converged one. The phonons' own mesh wasn't refined. At q = (0.5, 0, 0), q = (0.5, 0, 0.5), q = (0.5, 0.5, 0) and q = (0.5, 0.5, 0.5) in the reciprocal axes of the cell that is given, where a distortion would double the primitive cell, the phonons are merely interpolated, so an instability there could be missed."]}, "run_times": {"this_property": ["r²SCAN single point, 2 runs (6 atoms): 7 s (72 k-points) and 12 s (648 k-points) on 4 vCPUs (AMD EPYC).", "r²SCAN relaxation (6 atoms, 294 k-points, 4 steps): 15 s on 4 vCPUs (AMD EPYC).", "r²SCAN DFPT electron–phonon coupling with its ground state, Boltzmann resistivity and Eliashberg equations (6 atoms, 486 k-points, 18-point q-mesh, 9,216-point fine k- and q-mesh): 19 min on 60 vCPUs (Intel Xeon).", "Together these used 19 vCPU-hours."]}}